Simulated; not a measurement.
{"series": "Loss of Et from ZnEtZ as a radical, in the gas", "what_changes": "the ligand Z, which stays", "about": "These values are gathered from the members' own records, and the series may have further members that aren't given here. A pair of members is compared in the methods that have both. The methods disagree on it if two put it in opposite orders, each by more than any stated margin, and it's otherwise too close to tell if one is within that margin. Signs are counted likewise. A percentage is null where the mean size is within the margin. Agreement between methods doesn't show that they're right.", "quantities": [{"quantity": "the reaction's enthalpy at 298 K, in kJ/mol", "methods_and_checks": ["Single points, in Gaussian bases, on PBE0-D3(BJ) structures, with shared vibrational and spin–orbit terms. CCSD(T) is in a triple-zeta basis, with MP2's correction to quadruple zeta. A member may never have been made. The check that follows covers only the members that are marked as within it. On 36 measured main-group bond enthalpies (nearly all to H, halogens or alkyls, and none of them to Ga or In), ωB97M-V is off by a mean of 10 kJ/mol (3.1%), and passes the marks that were set beforehand."], "members": [{"member": "ZnHEt (Z = H)", "note": "Bonds like this one missed the check: ωB97M-V puts the first bonds of ZnEt2, CdMe2 and HgMe2 15 to 26% over their measured values, and CCSD(T) is high too.", "ωB97M-V": 281.9, "PBE0-D3(BJ)": 267.5, "r²SCAN-D4": 257.8, "ωB97M(2)": 288.4, "CCSD(T)": 298.5}, {"member": "ZnMeEt (Z = Me)", "note": "Bonds like this one missed the check: ωB97M-V puts the first bonds of ZnEt2, CdMe2 and HgMe2 15 to 26% over their measured values, and CCSD(T) is high too.", "ωB97M-V": 281.5, "PBE0-D3(BJ)": 267.2, "r²SCAN-D4": 257.9, "ωB97M(2)": 288.8, "CCSD(T)": 296.3}, {"member": "ZnEt2 (Z = Et)", "note": "Bonds like this one missed the check: ωB97M-V puts the first bonds of ZnEt2, CdMe2 and HgMe2 15 to 26% over their measured values, and CCSD(T) is high too. ωB97M-V is 26% from this reaction's measured enthalpy, which is 219 kJ/mol by the data of Luo, Bond Dissociation Energies, CRC Handbook of Chemistry and Physics (2010), Tables 2 to 4. Either may be at fault.", "ωB97M-V": 275.3, "PBE0-D3(BJ)": 260.3, "r²SCAN-D4": 250.3, "ωB97M(2)": 283.2, "CCSD(T)": 290.4}, {"member": "ZnEtCl (Z = Cl)", "note": "Bonds like this one missed the check: ωB97M-V puts the first bonds of ZnEt2, CdMe2 and HgMe2 15 to 26% over their measured values, and CCSD(T) is high too.", "ωB97M-V": 289.0, "PBE0-D3(BJ)": 275.4, "r²SCAN-D4": 267.0, "ωB97M(2)": 294.6, "CCSD(T)": 305.7}], "agreement": {"margin": 4.0, "all methods": {"on_each_member's_sign": {"agree": 4, "disagree": 0}, "on_each_pair's_order": {"agree": 5, "disagree": 0, "too_close_to_tell": 1}}, "PBE0-D3(BJ) against ωB97M-V": {"on_each_member's_sign": {"agree": 4, "disagree": 0}, "on_each_pair's_order": {"agree": 5, "disagree": 0, "too_close_to_tell": 1}, "mean_difference": -14.3, "mean_absolute_difference_as_percent_of_the_mean_size": 5.1, "mean_absolute_difference_in_changes_between_members_as_percent_of_their_mean_size": 10.4}, "r²SCAN-D4 against ωB97M-V": {"on_each_member's_sign": {"agree": 4, "disagree": 0}, "on_each_pair's_order": {"agree": 5, "disagree": 0, "too_close_to_tell": 1}, "mean_difference": -23.7, "mean_absolute_difference_as_percent_of_the_mean_size": 8.4, "mean_absolute_difference_in_changes_between_members_as_percent_of_their_mean_size": 22.9}, "ωB97M(2) against ωB97M-V": {"on_each_member's_sign": {"agree": 4, "disagree": 0}, "on_each_pair's_order": {"agree": 5, "disagree": 0, "too_close_to_tell": 1}, "mean_difference": 6.83, "mean_absolute_difference_as_percent_of_the_mean_size": 2.4, "mean_absolute_difference_in_changes_between_members_as_percent_of_their_mean_size": 18.6}, "CCSD(T) against ωB97M-V": {"on_each_member's_sign": {"agree": 4, "disagree": 0}, "on_each_pair's_order": {"agree": 5, "disagree": 0, "too_close_to_tell": 1}, "mean_difference": 15.8, "mean_absolute_difference_as_percent_of_the_mean_size": 5.6, "mean_absolute_difference_in_changes_between_members_as_percent_of_their_mean_size": 17.3}}}, {"quantity": "the length of the bond that breaks, in Å", "methods_and_checks": ["Relaxed in PBE0-D3(BJ), in the DFT code. On 33 measured gas-phase bond lengths, PBE0-D3(BJ) is off by a mean of 0.009 Å (0.5%), and passes the marks that were set beforehand."], "members": [{"member": "ZnHEt (Z = H)", "PBE0-D3(BJ)": 1.939}, {"member": "ZnMeEt (Z = Me)", "PBE0-D3(BJ)": 1.939}, {"member": "ZnEt2 (Z = Et)", "PBE0-D3(BJ)": 1.941}, {"member": "ZnEtCl (Z = Cl)", "PBE0-D3(BJ)": 1.925}]}]}